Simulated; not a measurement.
{"formula": "C8H5NOS2", "space_group": "Pna2_1", "property": "spin–orbit splittings at the band edges", "method": {"name": "r²SCAN with spin–orbit coupling", "program": "dft", "known_error": "In our tests on 11 semiconductors with no atom heavier than tellurium, r²SCAN's split-off energies were typically 5% under the measured ones (in Carrier and Wei, arXiv:cond-mat/0403409), while its gaps are usually too narrow, and its spin splittings have had only one test against measurement (Sakano et al., arXiv:1205.3005)."}, "notes": ["The bands, and so the gap, were made self-consistent with spin–orbit coupling, with no atom moved.", "Coordinates of k are in the reciprocal axes of the conventional cell.", "The remaining notes are on the crystal's structure and ground state.", "In a crystal of molecules, the gap in r²SCAN+rVV10 was typically 35 to 45% narrower than by G₀W₀ in our tests."], "structure": {"cell": {"a": 11.069, "b": 5.376, "c": 12.976}, "sites": [["C", "4a", 0.0061, 0.0417, 0], ["C", "4a", 0.0386, 0.5535, 0.3363], ["C", "4a", 0.0431, 0.8621, 0.0699], ["C", "4a", 0.0683, 0.3875, 0.8803], ["C", "4a", 0.0945, 0.1935, 0.9556], ["C", "4a", 0.115, 0.7685, 0.7612], ["C", "4a", 0.165, 0.8379, 0.0938], ["C", "4a", 0.2454, 0.0009, 0.0472], ["H", "4a", 0.023, 0.2547, 0.6077], ["H", "4a", 0.0889, 0.9336, 0.4817], ["H", "4a", 0.1236, 0.6456, 0.3533], ["H", "4a", 0.1586, 0.4936, 0.5643], ["H", "4a", 0.1976, 0.6983, 0.147], ["O", "4a", 0.1621, 0.9414, 0.7169], ["N", "4a", 0.2122, 0.174, 0.9798], ["S", "4a", 0.0414, 0.3109, 0.2499], ["S", "4a", 0.1932, 0.5636, 0.8436]], "relaxed_in": "r²SCAN+rVV10", "starting_structure": "a measured one from the Crystallography Open Database"}, "values": {"r²SCAN_gap_without_the_coupling_eV": 2.95, "r²SCAN_gap_with_the_coupling_eV": 2.95, "valence_top_at": "near k = (0.5, 0.29, 0.21)", "conduction_bottom_at": "Γ", "valence_spin_splitting_meV": 0, "conduction_spin_splitting_meV": 0, "conduction_spin_splitting_coefficient_α_eV_Å": "under 0.05"}, "ground_state": {"method": "r²SCAN+rVV10", "program": "dft", "energy_above_hull_meV_per_atom": 258, "magnetic_order": "none"}, "notes_on_the_results": {"notes": ["Without the coupling, neither edge is a threefold level that lies clear of the other bands, so no split-off energy is given.", "Spins at the valence edge: the band's two branches lie within 1 meV of each other. The edge is a valley away from the k-points at which time reversal makes them meet, so it has no linear coefficient.", "Spins at the conduction edge: the band's two branches lie within 1 meV of each other. Near Γ they have no splitting that is linear in k, or one with a coefficient under 0.05 eV Å.", "The remaining notes are on the crystal's structure and ground state.", "Its volume ends 5% smaller than in the measured structure from which it began. The calculation leaves out thermal and zero-point expansion."]}, "run_times": {"this_property": ["r²SCAN single point (68 atoms, 12 k-points): 39 s on 4 vCPUs (Intel Xeon).", "r²SCAN single point (68 atoms, 60 k-points): 32 s on 16 vCPUs (Intel Xeon).", "r²SCAN single point with band energies, 3 runs (68 atoms, 12 k-points): from 24 s (bands at 7 k-points) to 55 s (bands at 37 k-points) on 16 vCPUs (Intel Xeon), summing to 2.1 min.", "r²SCAN+SOC single point with band energies (68 atoms, 12 k-points, with a search for the band edges over many further k-points): 4.5 min on 16 vCPUs (Intel Xeon).", "Together these used 1.9 vCPU-hours."]}}